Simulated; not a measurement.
{"formula": "Rb3Ti2Br9", "space_group": "Cmc2_1", "property": "magnetic ordering temperature, exchange couplings and magnons", "method": {"name": "r²SCAN+U+rVV10 (U = 1.4 eV on Ti) fit to collinear orders' energies, with a classical Monte Carlo", "program": "The DFT code and UppASD 6.0.2", "known_error": "On oxides and fluorides with a U it was mostly too low, and came within a quarter of the measured ordering temperature for 7 of 9 in our first test but only 1 of 11 in a second, where it gave 0.1 to 2 times the measured one, and it was far too high for a ferromagnetic iodide."}, "notes": ["These values belong to the calculated collinear order, which may well not be the real one, and another order would have others.", "The couplings are from the energies of collinear orders, with the relaxed crystal held. 13 runs were made, in cells of up to 56 atoms. The k-meshes have 6 to 12 points.", "The model leaves out anisotropy, which can hold a collinear order against a small gain.", "The Curie–Weiss temperature is much rougher than an ordering temperature, and can have the wrong sign where couplings compete.", "A coupling's neighbours are the number of such pairs that an atom of its first site has, on average.", "With the same couplings, quantum spins S would have mean-field and Curie–Weiss temperatures (S + 1)/S times as large as these classical ones.", "With a U the couplings and magnons may still be too strong. Classical spins order too low, which can hide that in the temperature.", "An element's sites are numbered as they come in the structure.", "The remaining notes are on the crystal's structure and ground state.", "In our tests on five chlorides and bromides, the gap in r²SCAN with a U was up to 1.5 eV too narrow.", "r²SCAN+U+rVV10 can choose the wrong magnetic order, or give one to a crystal that really has none.", "A U can give moments to a compound with one d electron that really has none, as it does the metal SrVO₃, and VO₂, whose ions really pair.", "With a U, an order of the d orbitals can distort a crystal far more than it really does."], "caution": "Some of these results are doubtful; see the notes after them.", "values": {"curie_temperature_K": null, "mean_field_temperature_K": null, "curie_weiss_temperature_K": 6.5, "model_keeps_the_order": false, "magnon_bandwidth_meV": null, "mean_spins_with_what_they_induce_μB": {"Ti2": 1.0, "Ti1": 1.0}, "chief_couplings": [{"pair": "Ti2–Ti1", "distance_Å": 3.45, "neighbours": 1, "J_meV": 1.97}, {"pair": "Ti2–Ti1", "distance_Å": 7.3, "neighbours": 2, "J_meV": -0.03}, {"pair": "Ti2–Ti2", "distance_Å": 7.36, "neighbours": 2, "J_meV": -0.05}, {"pair": "Ti1–Ti1", "distance_Å": 7.36, "neighbours": 2, "J_meV": -0.05}, {"pair": "Ti1–Ti1", "distance_Å": 7.43, "neighbours": 4, "J_meV": -0.07}]}, "structure": {"cell": {"a": 7.363, "b": 12.902, "c": 18.626}, "sites": [["Rb", "4a", 0, 0.0068, 0], ["Rb", "4a", 0, 0.3241, 0.3219], ["Rb", "4a", 0, 0.338, 0.6792], ["Ti", "4a", 0, 0.3366, 0.094], ["Ti", "4a", 0, 0.3431, 0.9086], ["Br", "4a", 0, 0.1679, 0.1633], ["Br", "4a", 0, 0.1779, 0.836], ["Br", "4a", 0, 0.4992, 0.5047], ["Br", "8b", 0.2412, 0.2579, 0.9995], ["Br", "8b", 0.2465, 0.0869, 0.6641], ["Br", "8b", 0.2477, 0.4268, 0.8377]], "relaxed_in": "r²SCAN+U+rVV10 (U = 1.4 eV on Ti)", "starting_structure": "a calculated one from the Materials Cloud three-dimensional crystals database, as copied in the data set Massive Atomic Diversity"}, "ground_state": {"method": "r²SCAN+U+rVV10", "program": "dft", "energy_above_hull_meV_per_atom": 0, "magnetic_order": "ferromagnetic", "kind_of_order_is_decided_in_this_method": false}, "notes_on_the_results": {"notes": ["They are fitted to E = −Σ J e·e over pairs of unit vectors, so a positive J favours parallel spins. There are 7 couplings, out to 7.4 Å, which take in those of longer bonds. Of the couplings, 2 are too small to tell from none, and taken as none. The fit misses the energies by 0.01 meV per spin, where those energies span 2.2 meV per spin. One of the orders lies 0.19 meV per spin below the calculated order.", "All of one atom's couplings add up to: Ti2 +1.82, Ti1 +1.53 meV.", "Cooled in UppASD, the model ends in a spiral with a period of about 11 Å, 0.22 meV per spin below this order. That gain is 20.8% of the cooled state's energy. In that state the Ti2–Ti1 pairs at 7.30 Å that are parallel in this order have a mean cosine of −0.50, and the Ti1–Ti1 pairs at 7.43 Å that are parallel in this order have a mean cosine of −0.50.", "In a classical Monte Carlo (UppASD) the cooled state orders at 0.58 K, against 8.2 K in mean field. Since that state isn't the collinear order that was calculated, neither of its temperatures is given as a value.", "The remaining notes are on the crystal's structure and ground state.", "The crystal's relaxation began in space group P6_3/mmc with 28 atoms in the primitive cell, and didn't keep that symmetry.", "The magnetic order is undecided, since the lowest states are too close to rank with confidence.", "The gap depends on the order: in r²SCAN+U+rVV10 and on the same k-points, another state, with opposed spins and no net moment, has a gap that is 0.07 eV wider."]}, "run_times": {"this_property": ["r²SCAN+U+rVV10 single point, 13 runs (spin-polarised): from 23 s (28 atoms, 12 k-points) to 96 s (56 atoms, 6 k-points) on 16 vCPUs (AMD EPYC), summing to 9.8 min.", "UppASD, classical Heisenberg Monte Carlo temperature scan with the model's ground state (4 spins and 14 couplings per cell, supercells of some thousands of spins): 36 s on 16 vCPUs (AMD EPYC).", "Together these used 2.8 vCPU-hours."]}}